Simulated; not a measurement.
{"step": "POF3* → PF2O* + F*", "face": "Ir(111)", "about": "Part of a network of reactions for the thermal atomic layer deposition of Ir on itself. The slab was cut from the crystal at rev-vdW-DF2's lattice (a = 3.859 Å), and is 11.1 Å thick, with its lowest 67% of atoms held. In rev-vdW-DF2's tests of this slab with Cl, CO and an adatom, a finer k-mesh than the energies' moved an energy of adsorption by up to 0.02 eV (1.0%), a wider cell (where the site was the same) by 0.05 eV (2.3%), and more held layers by 0.06 eV (2.9%), where the percentages are of those energies' mean size.", "method": "Plane-wave PAW DFT in our DFT code. rev-vdW-DF2 made the structures and vibrations, from starts that learned potentials proposed, and r²SCAN+rVV10, optB88-vdW and RPBE are single points on those structures. optB88-vdW is close kin to rev-vdW-DF2, so their agreement shows little, and RPBE has no dispersion, so it binds large fragments too weakly. A star marks what is adsorbed. Each fragment is alone in its cell on a clean face, where a film that grows is crowded and rough. Energies are electronic, with no zero-point energy unless they say so. The slab is Ir96, with its lowest 64 atoms held, in a cell of 1.03 nm² by 27.5 Å, with a dipole correction. Its k-mesh is 2×2 shifted for structures and 3×3 shifted for energies, which are extrapolated from a Gaussian smearing of 0.2 eV. Each energy had a search for lower electronic states. rev-vdW-DF2's also tested for a magnet, and the other methods have spin only where it found one. Wavenumbers are with the slab held still, so by the reduced mass the stretch of a bond to one of its atoms is too low, by up to about half where that atom is much the lighter. Reactants and products are each at their lowest found, and apart, from runs that aren't among those timed here. Free molecules and solids were relaxed in rev-vdW-DF2 too, in cells and meshes of their own, and each method has one cutoff for them and the slab. Atoms count as bonded within 1.22 times the sum of their covalent radii plus 0.1 Å, and hollows of different stacking aren't told apart.", "search": "The learned potential PET-MAD began 18 scans and 40 guesses with the bonds half made, and refined the lowest, which it also tried at 24 other places. Another learned potential climbed from 32 copies of the lowest tops. DFT tried 3 of the lowest paths, and a lower one may exist. Moves between sites and conformers are taken to be faster than the step. One calculator jumped between all these structures, which is the likely cause of any warning on its trajectory's energy.", "known_errors": ["Against 15 barriers of small molecules on Ru, Rh, Ir and NiAl, derived from measurements (three are those of functionals that match molecular beams, one of them RPBE), the mean absolute error was 0.41 eV (46% of the mean size) in rev-vdW-DF2, 0.50 (55%) in r²SCAN+rVV10, 0.35 (39%) in optB88-vdW and 0.16 (18%) in RPBE. On average rev-vdW-DF2 put the 7 from the gas 0.56 eV (77%) too low, the 5 splittings on the surface 0.29 eV (31%) too low and the 3 recombinations 0.28 eV (22%) too high. In rev-vdW-DF2, 29 differences between them of over 0.2 eV (0.87 on average) were 58% off, and 86% had the right sign. So rev-vdW-DF2 missed our pass mark (0.2 eV and 25%, with differences under 50% off and 85% right in sign). RPBE met it. Trends between faces are barely tested. No measured case had a halogen, a precursor or a large ligand, or was on Mo or a silicide.", "A random 162 steps were searched again on PET-MAD alone, about three times as hard and from another seed. In rev-vdW-DF2 its top was over 0.1 eV lower (about 14% of a typical barrier) in 24, and that much higher in 11. Only 10 of the lower ones were converged saddles that lead to the products, and those were at most 0.5 eV lower.", "As a test of the program alone, VASP made r²SCAN+rVV10 single points on the same structures for 1099 steps of smaller fragments without spin. Its barriers differed from our DFT code's by a mean 0.004 eV (0.6% of their mean size), and by at most 0.03."], "outcome": "The top is a saddle that was converged on DFT's forces, with a negative curvature along its mode. DFT relaxations from its two sides gave the structures before and after it. Those could stop at 0.05 eV/Å, so either may be a shelf and no true minimum.", "top_above_the_reactants_eV": {"rev-vdW-DF2": 0.37, "r²SCAN+rVV10": 0.38, "optB88-vdW": 0.36, "RPBE": 0.39, "range": "0.03 eV, 8% of their mean size (0.02 eV without RPBE)"}, "top_above_the_free_molecule_eV": {"rev-vdW-DF2": -0.05, "r²SCAN+rVV10": -0.26, "optB88-vdW": -0.06, "RPBE": 0.96, "range": "1.22 eV, 367% of their mean size (0.21 eV without RPBE)", "signs": "differ, but only by RPBE's"}, "reaction_energy_eV": {"rev-vdW-DF2": -0.6, "r²SCAN+rVV10": -0.68, "optB88-vdW": -0.62, "RPBE": -0.72, "range": "0.12 eV, 18% of their mean size (0.08 eV without RPBE)", "signs": "agree"}, "rates": {"about": "By transition-state theory, at kT/h over the highest in free energy of the top and the two sides, with no tunnelling, diffusion or count of equivalent paths. Where two fragments meet, a constant is per site, and is to be multiplied by both coverages. The adsorbate's atoms vibrate harmonically on a rigid slab, with imaginary modes and those under 50 cm⁻¹ raised to that, which understates the entropy of what is loosely bound.", "°C": [200, 300, 400], "forward": {"rev-vdW-DF2_zero_point_change_to_the_top_eV": -0.03, "rev-vdW-DF2_prefactor_over_the_top_at_300_°C_per_s": "5.3e+12", "log10_rate_constant_per_s": {"rev-vdW-DF2": [9.0, 9.7, 10.2], "r²SCAN+rVV10": [9.0, 9.6, 10.1], "optB88-vdW": [9.1, 9.8, 10.2], "RPBE": [8.8, 9.5, 10.0], "range": [0.3, 0.3, 0.2], "range_without_RPBE": [0.1, 0.2, 0.1]}}, "backward": {"rev-vdW-DF2_zero_point_change_to_the_top_eV": -0.01, "rev-vdW-DF2_prefactor_over_the_top_at_300_°C_per_s": "1.2e+12", "log10_rate_constant_per_s": {"rev-vdW-DF2": [1.9, 3.7, 4.9], "r²SCAN+rVV10": [0.9, 2.9, 4.2], "optB88-vdW": [1.7, 3.5, 4.8], "RPBE": [0.4, 2.5, 3.9], "range": [1.5, 1.2, 1.0], "range_without_RPBE": [1.0, 0.8, 0.7]}}, "from_the_gas": {"about": "Of an ideal gas that is trapped at every collision, and then either leaves or takes this step, on 15 sites a nm².", "collisions_per_site_and_s_at_10_Pa": [7900.0, 7200.0, 6600.0], "log10_chance_per_collision": {"rev-vdW-DF2": [-3.9, -3.9, -3.9], "r²SCAN+rVV10": [-1.8, -2.1, -2.4], "optB88-vdW": [-3.8, -3.8, -3.8], "RPBE": [-14.8, -12.9, -11.5], "range": [13.0, 10.8, 9.1], "range_without_RPBE": [2.1, 1.8, 1.5]}}}, "in_rev-vdW-DF2": {"apart": {"POF3*": "O to 2 Ir; P to 1 Ir", "F*": "F to 1 Ir", "PF2O*": "O to 1 Ir; P to 2 Ir"}, "along_the_path": {"before": {"eV_against_the_top_on_the_structures_mesh": -0.13, "parting_P2–F5_Å": 1.66, "bonded": "O to 1 Ir; P to 1 Ir"}, "top": {"eV_against_the_top_on_the_structures_mesh": 0.0, "parting_P2–F5_Å": 1.81, "bonded": "O to 1 Ir; P to 2 Ir"}, "after": {"eV_against_the_top_on_the_structures_mesh": -0.91, "parting_P2–F5_Å": 3.46, "bonded": "O to 1 Ir; P to 2 Ir; F to 1 Ir"}}, "at_the_top": {"bonds_to_the_slab_Å": {"O1–Ir(s)": [2.01], "P2–Ir(s)": [2.34, 2.94]}, "own_bonds_Å": {"O1–P2": 1.65, "P2–F3": 1.6, "P2–F4": 1.57, "P2–F5": 1.81}, "bader_charge_e": -0.65, "bader_charges_e": {"O1": -1.14, "P2": 2.77, "F3": -0.78, "F4": -0.78, "F5": -0.72}, "work_function_eV": {"clean": 5.75, "with_it": 6.32}, "d_band_centre_of_the_bonded_atoms_when_clean_eV": -2.13, "largest_move_of_a_slab_atom_Å": 0.09, "wavenumbers_cm-1": "89i 67 86 98 158 202 315 322 368 393 472 597 664 766 853", "structure_Å": "O1 0.00 0.00 2.02; P2 1.50 0.66 2.20; F3 0.92 1.97 2.91; F4 1.94 -0.22 3.42; F5 3.08 1.54 2.32; Ir(s) -0.57 0.01 0.09; Ir(s) 2.17 0.02 0.05; Ir(s) 0.77 2.45 -0.02"}}, "notes": ["In RPBE the reactant lies above the free molecule at this structure, so that method's rates here mean little.", "No barrier was sought between the gas and its adsorbed state."], "run_times": ["a search for a fragment's poses with the learned potential PET-MAD (101 atoms): 1,012 s on 16 vCPUs (AMD EPYC).", "a search for a step's saddles with the learned potential PET-MAD (101 atoms): 1,762 s on 16 vCPUs (AMD EPYC).", "rev-vdW-DF2 search for a saddle and its ends in our DFT code, with the learned potential PET-MAD choosing the steps (101 atoms): 1,735 s on 16 vCPUs (AMD EPYC).", "rev-vdW-DF2 relaxation of a slab in our DFT code (96 atoms): 58 s on 16 vCPUs (AMD EPYC).", "rev-vdW-DF2 single point on a slab in our DFT code, with a search for lower electronic states, 3 runs (96 to 101 atoms): 30 to 457 s each on 16 vCPUs (AMD EPYC).", "r²SCAN+rVV10 single point on a slab in our DFT code, with a search for lower electronic states, 2 runs (96 to 101 atoms): 206 to 259 s each on 16 vCPUs (AMD EPYC).", "optB88-vdW single point on a slab in our DFT code, with a search for lower electronic states, 2 runs (96 to 101 atoms): 52 to 75 s each on 16 vCPUs (AMD EPYC).", "RPBE single point on a slab in our DFT code, with a search for lower electronic states, 2 runs (96 to 101 atoms): 39 to 52 s each on 16 vCPUs (AMD EPYC).", "searches for saddles and their ends with a learned potential, and not DFT (101 atoms): 19 s on one shared H100.", "rev-vdW-DF2 force constants of an adsorbate by finite differences in our DFT code (101 atoms): 726 s on 16 vCPUs (AMD EPYC)."]}